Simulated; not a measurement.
{"formula": "VS2", "space_group": "P-6m2", "property": "electric field gradients and quadrupole couplings", "method": {"name": "r²SCAN+rVV10", "program": "dft", "known_error": "In our tests on 74 crystals, none a known magnet or with a U, 83 quadrupole couplings lay typically 10% from the measured ones, but small ones can be far off, and in four salts with nearly degenerate d orbitals Fe's Mössbauer splittings were mostly 1.6 to 3 times too large."}, "notes": ["The gradients are for atoms at rest. Vzz is the tensor's principal value of largest size. A coupling is the size of eQVzz/h, for the isotope's tabulated quadrupole moment Q (Stone, IAEA, INDC(NDS)-0833, 2021).", "The gradients are those of the magnetic state, whose order, uneven filling of the orbitals or slight distortion can give a site a gradient or an asymmetry that the structure's symmetry forbids. Where it makes a site's atoms differ, the largest is given. An NQR line leaves out the hyperfine field of that order, which would split it.", "The remaining notes are on the crystal's structure and ground state.", "Without a U, the gap in r²SCAN+rVV10 of a compound with moments on an open d shell can be several times too narrow.", "r²SCAN+rVV10 can choose the wrong magnetic order, or give one to a crystal that really has none."], "caution": "The crystal's structure or ground state is in some doubt; see the notes after the results.", "values": {"sites": {"V": {"Vzz_1e21_V_per_m2": -5.92, "asymmetry": 0.0, "Vzz_axis": "along c", "isotope": "51V", "quadrupole_coupling_size_MHz": 7.45, "highest_NQR_line_MHz": 1.6}, "S": {"Vzz_1e21_V_per_m2": -5.38, "asymmetry": 0.0, "isotope": "33S", "quadrupole_coupling_size_MHz": 9.02, "highest_NQR_line_MHz": 4.51}}}, "structure": {"cell": {"a": 3.171, "c": 6.604}, "sites": [["V", "1a", 0, 0, 0], ["S", "2h", "1/3", "2/3", 0.2244]], "relaxed_in": "r²SCAN+rVV10", "starting_structure": "a calculated one from the Alexandria database"}, "ground_state": {"method": "r²SCAN+rVV10", "program": "dft", "energy_above_hull_meV_per_atom": 35, "magnetic_order": "antiferromagnetic"}, "notes_on_the_results": {"notes": ["By Löwdin's projections, V's d orbitals hold 3.79 electrons, and dxy + dx²−y² − (dxz + dyz)/2 − dz² is −0.11, with z along the axis of Vzz. These counts move charge from anions to cations, so they compare only between sites with like neighbours, and to about 0.03 electron. A positive imbalance makes Vzz more positive, but uneven p orbitals, which aren't counted, often outweigh it.", "The remaining notes are on the crystal's structure and ground state.", "Another structure of this formula, one from the Materials Project in space group P6_3/mmc, lies 21 meV per atom below the crystal."]}, "run_times": {"this_property": ["r²SCAN+rVV10 single point with electric field gradients (6 atoms, 2,205 k-points, spin-polarised): 22 s on 16 vCPUs (AMD EPYC).", "r²SCAN+rVV10 single point (6 atoms, 2,205 k-points, spin-polarised): 30 s on 16 vCPUs (AMD EPYC).", "Together these used 14 vCPU-minutes."]}}